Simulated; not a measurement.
{"formula": "HfZrO4", "space_group": "Cmmm", "property": "point defect", "of": {"defect": "Al on Zr's site"}, "method": {"name": "r²SCAN supercell at one k-point, searched from several starting structures in PBEsol, corrected for its size, and set against HSE06's band edges, with the energies of the states that are stable or nearly so from a larger supercell of 144 atoms", "program": "VASP 6.6.1, with our DFT code for the band edges and the permittivity, and pydefect 0.10.1 for the correction", "known_error": "Twenty-four acceptors' levels were 0.26 eV from measured ones on average, and mostly too deep, and localised holes were up to 0.8 eV too deep; formation energies were 0.5 eV off for Schottky and Frenkel pairs, nearly all in halides, and a like calculation of neutral oxygen vacancies was 0.8 eV off; those tests had no larger supercell, with which 21 acceptors' error fell from 0.22 to 0.16 eV."}, "notes": ["Charges from +3 to −1 were calculated, in a supercell of 72 atoms whose images lie 9.7 Å apart. There, at one mean-value k-point, away from Γ, VASP relaxed 24 defect structures with PBEsol, and then, with r²SCAN, the best at each charge that the defect held. A relaxation stops, often at its first step in the second functional, once it is predicted to gain under 4 meV more in the first or 8 meV in the second, and that gain is counted. One that runs out of steps may have up to 50 meV left. The size correction (after Kumagai and Oba) uses a static permittivity of 27 to 32 by axis.", "This Al has no valence electron left to give once the defect's charge is −1, so at +1 the further holes are on the host's atoms, some of which may have formed a new bond. Only the nearest neighbours are listed, so longer bonds may be left out. HSE06 often makes so wide a gap too narrow, by a few tenths of an eV or, in the widest, by over 2 eV, so levels may lie further from one edge or both than is given, and one just inside the true gap may be missed. The edges' error also passes into the formation energies of charged states, and of those with a shallow or localised carrier.", "The remaining notes are on the crystal's structure and ground state.", "The gap in r²SCAN is typically 20 to 30% too narrow, by our tests."], "caution": "Some of these results are doubtful; see the notes after them.", "values": {"host_band_gap_eV": 5.3, "stable_charges": [1, 0, -1], "transition_levels": [{"charges": "+1/0", "above_valence_band_eV": null, "below_conduction_band_eV": null}, {"charges": "0/-1", "above_valence_band_eV": 0.99, "below_conduction_band_eV": 4.3, "kind": "hole localised at the defect"}], "formation_energy_with_fermi_level_at_valence_band_top_eV": {"+1": 2.04, "0": 2.16, "-1": 3.15}, "formation_energy_with_fermi_level_in_mid_gap_eV": 0.5, "growth_for_these_energies": {"favours_the_defect": "most", "chemical_potentials_from_elements_at_0_K_eV": {"Al": -6.62, "Zr": -9.03}, "in_equilibrium_with": ["the phases into which the crystal would decompose, in its place", "O₂ gas at 1000 K and 1 bar", "solid HfO₂ from the Materials Project", "solid Al₂O₃ from the Materials Project"]}, "unpaired_electrons": {"+1": 0, "0": 1, "-1": 0}, "capture_of_a_carrier": {"charge_before": 0, "captures": "electron", "zero_phonon_line_eV": 4.3, "relaxation_energy_eV": 1.38, "mean_phonon_energy_meV": 51, "huang_rhys_factor": 26.8, "classical_barrier_to_nonradiative_capture_eV": 1.56, "emission_peak_if_radiative_eV": 2.93, "emission_width_at_300_K_eV": 0.72}}, "structure": {"cell": {"a": 6.856, "b": 6.871, "c": 3.238}, "sites": [["Hf", "2a", 0, 0, 0], ["Zr", "2c", 0.5, 0, 0.5], ["O", "4g", 0.3043, 0, 0], ["O", "4j", 0, 0.1935, 0.5]], "relaxed_in": "r²SCAN", "starting_structure": "a calculated one from the Materials Project"}, "ground_state": {"method": "r²SCAN", "program": "our DFT code", "energy_above_hull_meV_per_atom": 52, "magnetic_order": "none"}, "notes_on_the_results": {"notes": ["Aligned by the mean electrostatic potential, HSE06's valence-band top lies 0.70 eV below r²SCAN's, and its conduction-band bottom 0.43 eV above r²SCAN's, whose gap is 4.17 eV with the supercell's settings. These values leave out spin–orbit coupling, which hardly changes the ground state's gap. Unless it is said below, a deep level stays put while those edges move, so its depth changes by that edge's shift.", "With r²SCAN, VASP also relaxed the states that are stable or nearly so in a larger supercell, of 144 atoms whose images lie 13.7 Å apart, and corrected them likewise. That changed their energies by −0.03 eV at +1, −0.10 eV at 0 with the hole trapped and −0.05 eV at −1. The results include those changes, while the structures, the relaxation that follows a capture and any other state's energy are the first cell's. Counting from the valence-band top, the first cell alone gave (+1/0) unsettled at 0.19 eV; (0/−1) at 0.93 eV.", "The level (+1/0) isn't settled, since if the localised hole comes out too deep, it comes out too near the valence band. The crossing (+1/−1) doesn't depend on that, and lies 0.55 eV above the valence-band top. At the level (0/−1) the hole is localised on a single O (one with 1 Al and 2 Hf neighbours). Its energy is taken from the orbital that it empties, in the distorted cell with that orbital filled, since r²SCAN would spread it out, and moves with the valence-band top from r²SCAN to HSE06.", "At a charge of −1, it has 6 O at 1.98 to 2.04 Å, where Zr had 6 O at 2.10 Å. At a charge of +1, it has 6 O at 1.84 to 2.03 Å, where Zr had 6 O at 2.10 Å, and lies 0.3 Å off the site, and one O atom has moved 1.0 Å off its site. At a charge of 0 the defect has the localised hole. 80% of its orbital is on one O. The O's bond to Al, of 2.00 Å, lengthens by 0.05 Å, and its 2 bonds to Hf, of 2.08 Å, lengthen by 0.22 Å.", "These energies put the crystal 52 meV per atom above its competing phases of other formulas, so it is taken as level with them, which narrows the chemical potentials' range or fixes them.", "At a charge of 0 the defect can capture an electron from the conduction-band bottom, which frees 4.30 eV. The atoms then move, by 3.6 amu^½ Å in mass-weighted distance, and give 1.38 eV to phonons, so the emission peaks at 2.93 eV. Of that relaxation, 0.38 eV is the correction for the cell's size, mostly for the ions' polarisation beyond it. The motion and its forces are only those within the cell. By the forces that set off that motion, the phonons' mean energy is 51 meV, and so the Huang–Rhys factor is 27. That makes the band 0.63 eV wide at half its height in the cold, and 0.72 eV at 300 K. The two states' parabolas cross 1.6 eV up, which is the classical barrier to capture without light. Any error in HSE06's gap passes into these energies. Stiff modes rule the phonons' mean energy, so the Huang–Rhys factor is a lower bound. The electron is taken from its band's edge, though by this method it first traps itself in this crystal, by 0.37 eV, which would lower the zero-phonon line by as much. In our tests in GaN, this method's emission peaks were 0.15 to 0.9 eV too low.", "By this method a hole also traps itself in the perfect crystal, by 0.34 eV, so no more than the rest of its depth binds it to the defect.", "These numbers aren't settled, and are only for information. Counted from the valence-band top, the runs put the level (+1/0) at 0.11 eV.", "O₂ is taken as no richer than at 1000 K and 1 bar, and all else is at 0 K. With the Fermi level less than 2.15 eV below the conduction-band bottom its energy is below zero, so it would form until it had pushed the Fermi level back. No growth is in equilibrium with so unstable a crystal. Its own atoms' chemical potentials are on average 0.05 eV higher than those that are used, and one element's may be several times that, which would shift the formation energies, but not the levels.", "The remaining notes are on the crystal's structure and ground state.", "Another structure of this formula, one from the Materials Project in space group I4_1md, lies 15 meV per atom below the crystal."]}, "run_times": {"this_property": ["Our DFT code, r²SCAN single point (6 atoms, 128 k-points): 6 s on 4 vCPUs (AMD EPYC).", "Our DFT code, HSE06 single point (6 atoms, 64 k-points): 6 s on 16 vCPUs (AMD EPYC).", "Our DFT code, r²SCAN single point with band energies (6 atoms, 216 k-points, bands at 4 k-points): 4 s on 4 vCPUs (AMD EPYC).", "Our DFT code, r²SCAN DFPT Γ-point phonons, permittivity and Born charges with their ground state (6 atoms, 128 k-points, 128-point k-mesh for the density and further k-points of its own for the field's response): 28 s on 4 vCPUs (AMD EPYC).", "pydefect, finite-size charge corrections, 32 runs: 2 to 5 s each on 4 vCPUs, summing to 79 s.", "Its runs, timed or not, include those on the perfect crystal, and any on an element, but not those behind its hull of competing phases."]}}